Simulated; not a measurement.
{"formula": "Tl3RhO6", "space_group": "R-3", "property": "band gap", "method": {"name": "HSE06, without phonons or spin–orbit coupling, but for the values that name the coupling", "program": "dft", "known_error": "In our tests on 13 compounds of Ru, Rh or Os without moments, to which it gave under 2.3 eV, HSE06's gap was always wider than the measured one, by 0.35 eV on average."}, "notes": ["The change that spin–orbit coupling makes to the gap is from HSE06 made self-consistent with it.", "Coordinates of k are in the reciprocal axes of the conventional cell."], "caution": "The crystal's structure or ground state is in some doubt; see the notes after the results.", "structure": {"cell": {"a": 9.273, "c": 11.202}, "sites": [["Tl", "18f", 0.041, 0.263, 0.2111], ["Rh", "3a", 0, 0, 0], ["Rh", "3b", 0, 0, 0.5], ["O", "18f", 0.0307, 0.2017, 0.4094], ["O", "18f", 0.0339, 0.1822, 0.8874]], "relaxed_in": "r²SCAN", "starting_structure": "a calculated one from the Alexandria database"}, "values": {"band_gap_eV": 0.46, "gap_type": "indirect", "valence_top_at": "zone-boundary point k = (0.5, 0.5, 0)", "conduction_bottom_at": "Γ", "least_direct_gap_eV": 0.79, "least_direct_gap_at": "Γ", "band_gap_with_spin_orbit_eV": 0.48, "least_direct_gap_with_spin_orbit_eV": 0.76}, "ground_state": {"method": "r²SCAN", "program": "dft", "energy_above_hull_meV_per_atom": 0, "band_gap_eV": 0.0, "band_gap_with_spin_orbit_eV": 0.0, "magnetic_order": "none"}, "notes_on_the_results": {"notes": ["The remaining notes are on the crystal's structure and ground state.", "The ground state's bands, in r²SCAN, touch or overlap only slightly, and that functional can close a real gap."]}, "run_times": {"this_property": ["HSE06 single point with band energies, 4 runs (20 atoms): from 22 s (32 k-points, bands at 2 k-points) to 54 s (32 k-points, bands at 3 k-points) on 16 vCPUs, summing to 2.8 min.", "HSE06 single point, 2 runs (20 atoms): 30 s (32 k-points) and 41 s (54 k-points) on 16 vCPUs (Intel Xeon).", "HSE06+SOC single point with band energies, 2 runs (20 atoms, 54 k-points): 4.2 min (bands at 2 k-points) and 5.8 min (bands at 3 k-points) on 32 vCPUs.", "Together these used 6.4 vCPU-hours."]}}